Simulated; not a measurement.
{"formula": "Cs2MgFe(CN)6", "space_group": "Fm-3m", "property": "lattice thermal conductivity", "of": {"temperature_K": 600}, "method": {"name": "the phonons' Boltzmann equation with three-phonon, four-phonon and isotope scattering, and wave-like tunnelling between branches, on forces from r²SCAN", "program": "The DFT code, phono3py 4.13 and FourPhonon 1.3, with our own scripts for the force constants", "known_error": "In our tests near 300 K, some in PBEsol, crystals that were too anharmonic for this method or had imaginary modes came out at 0.3 to 4 times the measured value."}, "notes": ["The crystal is taken as perfectly ordered, and any mixing of its elements on one kind of site, as in a solid solution, would usually lower the conductivity, and greatly if their masses differ widely.", "Wavevectors q are in the reciprocal axes of the conventional cell.", "The remaining notes are on the crystal's structure and ground state.", "The gap in r²SCAN is typically 20 to 30% too narrow, by our tests."], "caution": "Some of these results are doubtful; see the notes after them.", "values": {"conductivity_W_per_m_K": null}, "structure": {"cell": {"a": 10.385}, "sites": [["Cs", "8c", 0.25, 0.25, 0.25], ["Mg", "4a", 0, 0, 0], ["Fe", "4b", 0.5, 0.5, 0.5], ["C", "24e", 0.3192, 0, 0], ["N", "24e", 0.2068, 0, 0]], "relaxed_in": "r²SCAN", "starting_structure": "a calculated one from the Materials Project"}, "ground_state": {"method": "r²SCAN", "program": "dft", "energy_above_hull_meV_per_atom": 0, "magnetic_order": "none"}, "notes_on_the_results": {"notes": ["The conductivity isn't settled, since the calculation gives its phonons a mean width of 30.9% of their frequencies, counting none as over 100%, which is too wide for the method, whose limit is 8%. That width may be the method's error, since the crystal has stiff bonds, with phonons up to 2195 cm⁻¹, and where such bonds swing, as in a molecular ion, this method can overstate four-phonon scattering. Without four-phonon scattering, whose calculated rates are unsure once they are so high, the mean width would be 6.2%. The fitted force constants give no imaginary phonon.", "The solution itself came to 0.88 W/(m K), as a mean over directions. That and the figures below may be far off, and count as no values. In our tests, crystals that were too anharmonic mostly came out at 0.4 to 0.9 times their measured conductivities, but CuI at 4 times. The force constants were fitted to the forces in 40 randomly displaced supercells, with Born charges found by perturbation theory with r²SCAN.", "The heat capacity is 2.00 MJ/(m³ K). In displacements as large as classical thermal motion's, the cubic forces are 23% of the harmonic ones. The strongest bonds set that figure, which says little of a loosely held atom. Over all the modes, most of which carry little heat, the phonons' widths are on average 30.9% of their frequencies, and would be 6.2% without four-phonon scattering. Four-phonon collisions make 55% of the scattering of those that carry the heat.", "Half of the heat is carried by phonons below 105 cm⁻¹, and nine tenths below 206, in a spectrum that reaches 2195 and whose widest gap runs from 629 to 2123. Half is carried by free paths of over 0.53 nm, in modes that hold 5.3% of the heat capacity. Half is carried by phonons that are faster than 2.8 km/s, and half by those that live longer than 0.18 ps. These medians follow whichever modes still carry the heat, so more scattering can raise them.", "By frequency, in steps of 50 cm⁻¹ from zero, the shares of the heat are 23, 23, 31, 11, 7 and 2%, with 3% above 300. By branch, counted from the lowest at each wavevector, the first 6 carry 8, 6, 6, 0, 0 and 2%, and the other 42 together 77%.", "These are the 8 modes with the largest shares of the heat on this mesh of 343 wavevectors, each with its number of equivalent wavevectors, its frequency, speed and lifetime, and their joint share: branch 3 at q = (1/7, 1/7, 1/7), ×8, 32 cm⁻¹, 2.8 km/s, 2.7 ps, 5.1%; branch 12 at q = (5/7, 3/7, 1/7), ×48, 130 cm⁻¹, 4.1 km/s, 0.20 ps, 3.2%; branch 12 at q = (3/7, 1/7, 1/7), ×24, 126 cm⁻¹, 5.5 km/s, 0.18 ps, 2.8%; branch 2 at q = (1/7, 1/7, 1/7), ×8, 23 cm⁻¹, 2.0 km/s, 3.0 ps, 2.8%; branch 1 at q = (1/7, 1/7, 1/7), ×8, 23 cm⁻¹, 2.0 km/s, 3.0 ps, 2.8%; branch 11 at q = (3/7, 3/7, 1/7), ×24, 118 cm⁻¹, 4.8 km/s, 0.23 ps, 2.4%; branch 12 at q = (5/7, 1/7, 1/7), ×24, 133 cm⁻¹, 6.0 km/s, 0.13 ps, 2.1%; branch 11 at q = (5/7, 3/7, 1/7), ×48, 118 cm⁻¹, 4.3 km/s, 0.12 ps, 2.0%. The modes nearest Γ also stand for the longer waves that the mesh misses, so their shares, and those of the lowest frequencies, depend on the mesh. The four-phonon rates are sampled at random, so the lifetime and share of a mode that is scattered mostly that way can be far off.", "It would be 59% higher without four-phonon scattering, the same with one isotope of each element, and the same by relaxation times, which treat every collision as resisting the flow. Tunnelling between modes gives 72% of it, or 0.63 W/(m K), which is left out of the shares of the heat above. In grains of 100 nm, whose walls scatter every phonon, it is 0.88 W/(m K), or 100% as much. Of the heat in those grains, tunnelling aside, half is carried below 111 cm⁻¹ and nine tenths below 207, and the lowest three branches carry 19%. Tunnelling isn't calculated again for the mean values without four-phonon scattering, with one isotope of each element and in grains, but is held at 0.63 W/(m K).", "By the fitted force constants, the lowest optical mode at Γ is 40 cm⁻¹, with 100% of its kinetic energy on Cs; and the lowest mode of the waves that double the cell, at X, is 33 cm⁻¹, moving the atoms mostly across the wavevector, with 100% of its kinetic energy on Cs. Under 40 cm⁻¹ the fit can be off by tens of cm⁻¹, and can hide a weak instability.", "At 600 K its phonons are strongly damped. Heat then also shifts their frequencies, which is left out, and can change the value by a third or more. The widths and the four-phonon share may be too high, and the conductivity too low, since the crystal has stiff bonds, with phonons up to 2195 cm⁻¹, and where such bonds swing, as in a molecular ion, this method can overstate four-phonon scattering.", "A separate calculation of its harmonic spectrum, by frozen waves, found no imaginary mode at its own wavevectors."]}, "run_times": {"this_property": ["Drawing of randomly displaced supercells: 1 s on 4 vCPUs (AMD EPYC).", "r²SCAN single point, 26 runs: from 12 s (48 atoms, 4 k-points) to 27 s (80 atoms, 2 k-points) on 4 vCPUs (AMD EPYC), summing to 7.5 min.", "r²SCAN single point, 18 runs: from 9 s (64 atoms, 4 k-points) to 27 s (80 atoms, 2×2×2 k-mesh) on 16 vCPUs (AMD EPYC), summing to 3.9 min.", "r²SCAN DFPT permittivity and Born charges with their ground state (16 atoms, 3×3×3 k-mesh, further k-points of its own for the field's response): 19 s on 4 vCPUs (AMD EPYC).", "phono3py and FourPhonon, phonon Boltzmann transport with three-phonon scattering and randomly sampled four-phonon processes, after a fit of force constants to given forces (16 atoms, 343 three-phonon q-points): 44 s on 16 vCPUs (Intel Xeon).", "Together these used 1.8 vCPU-hours."]}}